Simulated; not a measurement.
{"formula": "Mg3PtGa3", "space_group": "C2/m", "property": "orbital make-up of the electronic states", "method": {"name": "r²SCAN, with Löwdin's projections of the states", "program": "our DFT code", "known_error": "In our tests on 61 crystals, our DFT code and VASP agreed within 0.05 eV on a centre and 1 point on a share nine times in ten, but another choice of orbitals often changes a share by 10 to 60% of itself, and typically moves a centre by 0.1 eV, or by 0.3 for an early metal's d and 0.7 for a metal's p."}, "notes": ["Our DFT code projects the states on free atoms' orbitals, made orthogonal by Löwdin's method, and our own script averages over energy, so counts and shares are approximate.", "A shell's centre is the mean energy of the middle 80% of its filled states, over all its element's atoms, and its marks are the means around their 10% and 90% points. Its count includes its share of the bonds, so a formally empty shell has one too.", "Energies are from the Fermi level, and states are counted down to −12 eV, or −17 for Ga 4s and Ga 4p. A shell may have gaps between its marks, so its centre is a mean and needn't be a level. Weight in a distant band can pull a mark far out, and the centre too.", "Densities of states are of both spins, and are converged to about 5%, except beside narrow peaks and in dips. Those at the Fermi level are averaged over about 0.1 eV, so beside a steep edge they take in its tail.", "The rest of the states lies in shells that aren't named, such as most elements' outer s, or in no orbital, as between the atoms. Most metals' empty p shells aren't projected on, so their neighbours' counts and shares take in part of that weight.", "These states are calculated without spin–orbit coupling, which would split Pt 5d."], "structure": {"cell": {"a": 9.996, "b": 3.472, "c": 15.131, "beta": 105.15}, "sites": [["Mg", "4i", -0.0027, 0, 0.3673], ["Mg", "4i", 0.125, 0, 0.924], ["Mg", "4i", 0.248, 0, 0.2323], ["Pt", "4i", 0.2837, 0, 0.6329], ["Ga", "4i", 0.354, 0, 0.4768], ["Ga", "4i", 0.3958, 0, 0.9264], ["Ga", "4i", 0.4832, 0, 0.78]], "relaxed_in": "r²SCAN", "starting_structure": "a calculated one from the Alexandria database"}, "values": {"filled_shells": {"Pt 5d": {"electrons_per_atom": 9.2, "centre_eV": -3.8, "lower_mark_eV": -5.2, "upper_mark_eV": -2.2}, "Ga 4s": {"electrons_per_atom": 1.4, "centre_eV": -6.5, "lower_mark_eV": -9.4, "upper_mark_eV": -2.0}, "Ga 4p": {"electrons_per_atom": 2.8, "centre_eV": -3.2, "lower_mark_eV": -7.3, "upper_mark_eV": -0.6}}, "states_at_the_fermi_level_per_eV_per_atom": 0.26, "mean_states_per_eV_per_atom_in_ranges_from_the_fermi_level": {"−1.5 to 0 eV": 0.35, "−0.3 to 0 eV": 0.25, "0 to 0.3 eV": 0.25, "0 to 1.5 eV": 0.27}, "shares_at_the_fermi_level_percent": {"Ga 4p": 61, "Ga 4s": 9, "Pt 5d": 8, "the rest": 22}, "states_at_the_fermi_level_per_eV_per_atom_of_its_element": {"Pt 5d": 0.14, "Ga 4s": 0.054, "Ga 4p": 0.37}}, "ground_state": {"method": "r²SCAN", "program": "our DFT code", "energy_above_hull_meV_per_atom": 39, "magnetic_order": "none"}, "notes_on_the_results": {"notes": ["Within 1.5 eV of the Fermi level the density of states, per eV and atom and averaged over about 0.1 eV, is highest (0.42) at −0.75 eV. Within 1.5 eV of the Fermi level it is lowest (0.23) at +0.45 eV."]}, "run_times": {"this_property": ["Our DFT code, r²SCAN single point with density of states (14 atoms, 11×11×11 k-mesh, 20×20×20 k-mesh for the density of states): 5.8 min on 16 vCPUs (Intel Xeon)."]}}